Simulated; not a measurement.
{"formula": "Mn3VSe8", "space_group": "R-3m", "property": "orbital make-up of the electronic states", "method": {"name": "r²SCAN+rVV10, with Löwdin's projections of the states", "program": "our DFT code", "known_error": "In our tests on 61 crystals, our DFT code and VASP agreed within 0.05 eV on a centre and 1 point on a share nine times in ten, but another choice of orbitals often changes a share by 10 to 60% of itself, and typically moves a centre by 0.1 eV, or by 0.3 for an early metal's d and 0.7 for a metal's p."}, "notes": ["Our DFT code projects the states on free atoms' orbitals, made orthogonal by Löwdin's method, and our own script averages over energy, so counts and shares are approximate.", "A shell's centre is the mean energy of the middle 80% of its filled states, over all its element's atoms, and its marks are the means around their 10% and 90% points. Its count includes its share of the bonds, so a formally empty shell has one too.", "Energies are from the Fermi level, and states are counted down to −12 eV, or −17 for V 3d and Se 4p. A shell may have gaps between its marks, so its centre is a mean and needn't be a level. Weight in a distant band can pull a mark far out, and the centre too.", "Densities of states are of both spins, and are converged to about 5%, except beside narrow peaks and in dips. Those at the Fermi level are averaged over about 0.1 eV, so beside a steep edge they take in its tail.", "The rest of the states lies in shells that aren't named, such as most elements' outer s, or in no orbital, as between the atoms. Most metals' empty p shells aren't projected on, so their neighbours' counts and shares take in part of that weight.", "These states are calculated without spin–orbit coupling, which would split Se 4p.", "The remaining notes are on the crystal's structure and ground state.", "Without a U, r²SCAN+rVV10 can turn an insulating sulfide or selenide with moments into a metal, as r²SCAN did GaV₄S₈ in our tests, though most such metals had no gap in HSE06 either.", "r²SCAN+rVV10 can give a metal moments that are too large, or that the real one lacks, and can choose the wrong order."], "structure": {"cell": {"a": 7.033, "c": 18.01}, "sites": [["Mn", "9d", 0.5, 0, 0.5], ["V", "3b", 0, 0, 0.5], ["Se", "6c", 0, 0, 0.2459], ["Se", "18h", 0.1658, 0.8342, 0.0868]], "relaxed_in": "r²SCAN+rVV10", "starting_structure": "a calculated one from the Alexandria database"}, "values": {"filled_shells": {"Mn 3d": {"electrons_per_atom": 5.3, "centre_eV": -3.55, "lower_mark_eV": -4.9, "upper_mark_eV": -2.0}, "V 3d": {"electrons_per_atom": 3.7, "centre_eV": -2.12, "lower_mark_eV": -5.5, "upper_mark_eV": -0.4}, "Se 4p": {"electrons_per_atom": 4.5, "centre_eV": -3.09, "lower_mark_eV": -5.1, "upper_mark_eV": -1.1}}, "states_at_the_fermi_level_per_eV_per_atom": 0.29, "mean_states_per_eV_per_atom_in_ranges_from_the_fermi_level": {"−1.5 to 0 eV": 0.45, "−0.3 to 0 eV": 0.27, "0 to 0.3 eV": 0.4, "0 to 1.5 eV": 0.6}, "shares_at_the_fermi_level_percent": {"Se 4p": 49, "V 3d": 35, "Mn 3d": 12, "the rest": 3}, "states_at_the_fermi_level_per_eV_per_atom_of_its_element": {"Mn 3d": 0.14, "V 3d": 1.2, "Se 4p": 0.21}}, "ground_state": {"method": "r²SCAN+rVV10", "program": "our DFT code", "energy_above_hull_meV_per_atom": 14, "magnetic_order": "ferromagnetic"}, "notes_on_the_results": {"notes": ["Within 1.5 eV of the Fermi level the density of states, per eV and atom and averaged over about 0.1 eV, is highest (1.00) at +1.25 eV. Within 1.5 eV of the Fermi level it is lowest (0.26) at −0.10 eV."]}, "run_times": {"this_property": ["Our DFT code, r²SCAN+rVV10 single point with density of states (12 atoms, 6×6×6 k-mesh, 12×12×12 k-mesh for the density of states, spin-polarised): 71 s on 16 vCPUs (AMD EPYC)."]}}